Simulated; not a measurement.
{"formula": "Sr2Au4Sn3Ge", "space_group": "P-4m2", "property": "band gap", "method": {"name": "HSE06, without phonons or spin–orbit coupling", "program": "dft", "known_error": "In our tests HSE06 closed several narrow gaps, of up to 0.3 eV, and an optical one of 0.75 eV. A zero can also be false where the real crystal has a lower symmetry."}, "structure": {"cell": {"a": 4.691, "c": 11.072}, "sites": [["Sr", "2g", 0, 0.5, 0.2472], ["Au", "1a", 0, 0, 0], ["Au", "1b", 0.5, 0.5, 0], ["Au", "2g", 0, 0.5, 0.6258], ["Sn", "1c", 0.5, 0.5, 0.5], ["Sn", "2g", 0, 0.5, 0.8683], ["Ge", "1d", 0, 0, 0.5]], "relaxed_in": "r²SCAN", "starting_structure": "a calculated one from the Alexandria database"}, "values": {"band_gap_eV": 0.0, "band_gap_with_spin_orbit_eV": null}, "ground_state": {"method": "r²SCAN", "program": "dft", "energy_above_hull_meV_per_atom": 19, "band_gap_eV": 0.0, "band_gap_with_spin_orbit_eV": 0.0, "magnetic_order": "none"}, "notes_on_the_results": {"notes": ["HSE06 with spin–orbit coupling wasn't run, since so plain a metal would have no gap with it either."]}, "run_times": {"this_property": ["HSE06 single point with band energies (10 atoms, 64 k-points, bands at 7 k-points): 39 s on 16 vCPUs (AMD EPYC)."]}}